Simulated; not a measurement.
{"formula": "CdV2O4", "space_group": "I4_1/a", "property": "electric field gradients and quadrupole couplings", "method": {"name": "r²SCAN+U (U = 1 eV on V)", "program": "dft", "known_error": "In our tests on 74 crystals, none a known magnet or with a U, 83 quadrupole couplings lay typically 10% from the measured ones, but small ones can be far off, and in four salts with nearly degenerate d orbitals Fe's Mössbauer splittings were mostly 1.6 to 3 times too large."}, "notes": ["The gradients are for atoms at rest. Vzz is the tensor's principal value of largest size. A coupling is the size of eQVzz/h, for the isotope's tabulated quadrupole moment Q (Stone, IAEA, INDC(NDS)-0833, 2021).", "The remaining notes are on the crystal's structure and ground state.", "In our tests on oxides, the gap in r²SCAN with a U missed measured ones by 0.5 eV on average, and was about as often too wide as too narrow.", "r²SCAN+U can choose the wrong magnetic order, or give one to a crystal that really has none.", "With a U, an order of the d orbitals can distort a crystal far more than it really does."], "caution": "Some of these results are doubtful; see the notes after them.", "structure": {"origin_choice": 2, "cell": {"a": 6.232, "c": 8.508}, "sites": [["Cd", "4a", 0, 0.25, 0.125], ["V", "8d", 0, 0, 0.5], ["O", "16f", 0.0096, 0.0369, 0.735]], "relaxed_in": "r²SCAN+U (U = 1 eV on V)", "starting_structure": "a measured one from the Crystallography Open Database"}, "values": {"sites": {"Cd": {"Vzz_1e21_V_per_m2": 2.19, "asymmetry": 0.09}, "V": {"Vzz_1e21_V_per_m2": -7.84, "asymmetry": 0.22, "isotope": "51V", "quadrupole_coupling_size_MHz": 9.86, "highest_NQR_line_MHz": 2.1}, "O": {"Vzz_1e21_V_per_m2": 1.17, "asymmetry": 0.92, "isotope": "17O", "quadrupole_coupling_size_MHz": 0.727, "highest_NQR_line_MHz": 0.195}}}, "ground_state": {"method": "r²SCAN+U", "program": "dft", "energy_above_hull_meV_per_atom": 0, "magnetic_order": "antiferromagnetic", "kind_of_order_is_decided_in_this_method": false}, "notes_on_the_results": {"notes": ["By Löwdin's projections, V's d orbitals hold 3.27 electrons, and dxy + dx²−y² − (dxz + dyz)/2 − dz² is −0.54, with z along the axis of Vzz. These counts move charge from anions to cations, so they compare only between sites with like neighbours, and to about 0.03 electron. A positive imbalance makes Vzz more positive, but uneven p orbitals, which aren't counted, often outweigh it.", "The gradients are those of the magnetic state, whose order, uneven filling of the orbitals or slight distortion can give a site a gradient or an asymmetry that the structure's symmetry forbids. Where it makes a site's atoms differ, the largest is given. Vzz runs from +1.75 to +2.19 at Cd and from +1.06 to +1.17 at O. An NQR line leaves out the hyperfine field of that order, which would split it.", "Where the asymmetry is near 1, Vzz's sign and axis say little.", "The remaining notes are on the crystal's structure and ground state.", "The crystal's relaxation began in space group Fd-3m with 14 atoms in the primitive cell, and didn't keep that symmetry.", "The electrons with a U may settle in several states, and this is the lowest that a search found in this cell."]}, "run_times": {"this_property": ["r²SCAN+U single point with electric field gradients (28 atoms, 108 k-points, spin-polarised): 2.0 min on 16 vCPUs (AMD EPYC).", "r²SCAN+U single point (28 atoms, 108 k-points, spin-polarised): 90 s on 16 vCPUs (AMD EPYC).", "Together these used 56 vCPU-minutes."]}}